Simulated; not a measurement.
{"formula": "LaIrAuSn2", "space_group": "P2_1/m", "property": "Bader charges", "method": {"name": "r²SCAN, with Bader's analysis of the density", "program": "our DFT code", "known_error": "In our tests on over 100 crystals, our DFT code's and VASP's mean charges of an element differed by 0.01 e in the median, and by about 0.3 e at most, in perchlorates, where our DFT code's match a calculation with all the electrons."}, "notes": ["Sites are numbered by element in the order of the structure's list, and are given only where an element's atoms differ by 0.05 e or more.", "A Bader charge is not an oxidation state: in a salt it's usually smaller, and in an alloy it also counts how the atoms share the space.", "Our own script averages the atoms' charges, and gives any maximum of the density on a bond between two like atoms of a non-metal or metalloid to those atoms.", "Electrons between the atoms, as in an electride, count as an atom's unless the density has a maximum there.", "The values leave out spin–orbit coupling."], "structure": {"cell": {"a": 4.653, "b": 4.624, "c": 10.762, "beta": 90.7}, "sites": [["La", "2e", 0.2342, 0.25, 0.2536], ["Ir", "2e", 0.2506, 0.25, 0.6216], ["Au", "2e", 0.7824, 0.25, -0.0007], ["Sn", "2e", 0.2803, 0.25, 0.8597], ["Sn", "2e", 0.7476, 0.25, 0.5009]], "relaxed_in": "r²SCAN", "starting_structure": "a calculated one from the Open Quantum Materials Database"}, "values": {"mean_charges_e": {"La": 1.63, "Ir": -1.54, "Au": -0.87, "Sn": 0.39}, "charges_of_unlike_sites_e": {"Sn1": 0.31, "Sn2": 0.47}, "mean_basin_volumes_Å3": {"La": 23.1, "Ir": 26.5, "Au": 25.0, "Sn": 20.6}}, "ground_state": {"method": "r²SCAN", "program": "our DFT code", "energy_above_hull_meV_per_atom": 0, "magnetic_order": "none"}, "run_times": {"this_property": ["Our DFT code, r²SCAN single point with Bader charges (10 atoms, 384 k-points): 18 s on 16 vCPUs (AMD EPYC)."]}}